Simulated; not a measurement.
{"molecule": "Y(NCO)3", "what": "How tris(isocyanato)yttrium ionises, takes up an electron and breaks into ions, in the gas", "formula": "C3N3O3Y", "ligands": {"NCO": "isocyanato"}, "about": "Each species is calculated as one molecule in vacuum, in its lowest form found. Molecules are chosen to fill series, and some have never been made.", "series": ["The ions of M(NCO)3, in the gas", "The ions of YX3, in the gas", "The ions of YCl₃₋ₙ(NCO)ₙ, in the gas", "Ions by the loss of NCO from M(NCO)3, in the gas", "Ions by the loss of X from YX3, in the gas"], "method": {"program": "PySCF 2.15.1, with density fitting. Our own code converges most of its orbitals, by direct minimisation, moves the atoms, and does some of its sums in a faster order.", "structures": "Relaxed in ωB97X-D3(BJ) and def2-TZVP (def2-SVP on C and H past 12 atoms), with core potentials beyond Kr, and with diffuse s and p functions for an anion. Differences of its forces gave the harmonic vibrations. Hirshfeld's charges and spins rest on spherical, spin-restricted Hartree–Fock atoms in their ground configurations, with fractional fillings.", "search": "A neutral's shapes, conformers and spins were searched with the learned potential OrbMol-v2, and then with DFT. Each ion was relaxed in its likely spins, first in def2-SVP, from the neutral's structure, from forms that the potential proposed and, with up to 8 atoms, from stretched and bent ones. It's the lowest form that any start reached, even if its bonds changed. Other isomers weren't searched for, and may lie lower.", "energies": "Differences of single points on those structures, with all electrons and scalar relativity (X2C), in x2c-TZVPPall with diffuse s, p and d functions (on H, x2c-TZVPall with a diffuse s). Each electronic state is the lowest found in ωB97X-D3(BJ), and the other methods start from it. Open shells are unrestricted, and so is a singlet where that was found to lower it. The main method is ωB97M-V, whose VV10 term is added after convergence, and B2GP-PLYP is a double hybrid. Each species has the spin that is lowest in ωB97M-V, unless all three other functionals put another lower. PBE0, and r²SCAN more so, tend to spread a hole or an extra electron too widely, which makes such ions too stable. An anion counts only if it holds its electron, in ωB97M-V and at its own structure, since the energy of one that doesn't depends on the basis.", "CCSD(T)": "On BHandHLYP's determinant of the same state, in x2c-QZVPPall with diffuse s to f functions (on H, x2c-TZVPPall with diffuse s and p). The empty orbitals are cut to the natural ones with fillings over about 10⁻⁴, and MP2 adds the rest. The valence is correlated, with the outer core of groups 1 to 12 and the filled d shell of groups 13 and 14. It isn't extrapolated to a complete basis.", "shared_terms": "Every method's value includes the same spin–orbit shift, from two-component X2C with Boettger's screening, in a split-valence basis, with 30% exact and 70% non-collinear Slater exchange, whose spin part is scaled where a transition metal's spin would otherwise change. In tests that scaling itself lowered a state by up to 0.14 eV (2% of an ionisation energy), and which states had it isn't recorded. The shift can also miss much of a degenerate level's lowering, which matters most in small radicals of heavy metals. Adiabatic values and thresholds are for 0 K, with the same unscaled zero-point energies. Vertical ones have none. An affinity is positive where the anion lies below the neutral.", "neutrals_whose_search_was_refined_in_PBE0-D3(BJ)_in_dft": ["Y(NCO)3", "Y(NCO)2", "NCO"]}, "checks_against_measurements": ["On 24 measured vertical ionisation energies of transition metals' compounds (d⁰ and d¹⁰ halides and oxides, metallocenes and two carbonyls), ωB97M-V is off by a mean of 0.22 eV (2.3%), which passes the limit of 5% that was set beforehand, as do its trends. It had no case like this one, so this counts as unchecked.", "On 23 measured adiabatic ionisation energies of transition metals' compounds (small oxides, carbonyls, Cp compounds and three monofluorides), ωB97M-V is off by a mean of 0.22 eV (2.9%), which passes the limit of 5% that was set beforehand, as do its trends. It had no case like this one, so this counts as unchecked.", "On 36 measured adiabatic electron affinities of transition metals' compounds (mostly oxides and carbonyls, with only two halides), ωB97M-V is off by a mean of 0.20 eV (9.8%), which passes the limit of 12% that was set beforehand, as do its trends. It had no case like this one, so this counts as unchecked.", "On 14 measured vertical detachment energies (two thirds of them of metal halides' closed-shell anions), ωB97M-V is off by a mean of 0.13 eV (2.7%), but that is too few to judge. It gave no value for 1 more. Its mean signed error is -2.0%, and its largest is 0.22 eV. Its differences between related molecules are 17% off, and 5 of the 5 that are clearly not zero have the right sign. The other methods' mean errors are PBE0-D3(BJ) 11.1% on 14, r²SCAN-D4 15.0% on 14, B2GP-PLYP-D3(BJ) 5.4% on 14, CCSD(T) 1.2% on 14.", "On 16 measured thresholds of dissociative ionisation (of halomethanes, three hydrides and three carbonyls), ωB97M-V is off by a mean of 0.25 eV (2.1%), which passes the limit of 3% that was set beforehand, as do its trends. It had no case like this one, so this counts as unchecked.", "Vertical affinities and the other thresholds have no check of their own."], "check_of_the_search": "120 of these molecules, of up to 25 atoms, were drawn at random and calculated again from other starts, with twice the search. Of 63 main-group ones, 59 kept their ionisation energies and adiabatic affinity within 0.05 eV (about 0.5% of an ionisation energy), and in 1 a value changed by over 0.2 eV or only one search found the ion. Of 57 with a transition metal, 54 kept their ionisation energies and adiabatic affinity within 0.05 eV (about 0.5% of an ionisation energy), and in none a value changed by over 0.2 eV or only one search found the ion.", "check_in_a_second_code": "Psi4 1.11 repeated ωB97M-V's single points for 56 small molecules drawn at random, from its own first guess and with no search for the electronic state. Of 99 adiabatic ionisation energies and affinities, 88 agree within 0.02 eV (about 0.2% of an ionisation energy, or 1% of an affinity), and 9 differ by over 0.1 eV. In 8 of those Psi4's total energies are the higher, as they would be if it stopped in a higher state. The median difference is 0.3 meV. ", "ionisation": {"vertical_ionisation_energy": {"eV": {"ωB97M-V": 10.78, "PBE0-D3(BJ)": 10.08, "r²SCAN-D4": 9.63, "B2GP-PLYP-D3(BJ)": 10.45, "CCSD(T)": 10.79}, "agreement": "They agree on its sign, and span 1.16 eV (11% of ωB97M-V's).", "of_which_eV": {"spin–orbit": 0.0}}, "adiabatic_ionisation_energy": {"eV": {"ωB97M-V": 10.14, "PBE0-D3(BJ)": 9.9, "r²SCAN-D4": 9.67, "B2GP-PLYP-D3(BJ)": 10.15, "CCSD(T)": 10.24}, "agreement": "They agree on its sign, and span 0.57 eV (6% of ωB97M-V's).", "of_which_eV": {"zero-point": -0.01, "spin–orbit": 0.0}}, "the_ion's_relaxation_from_the_neutral's_structure_in_ωB97M-V_eV": -0.62, "the_orbital_that_is_emptied_in_ωB97M-V": {"percent_on": {"N 2p": 62, "O 2p": 34}, "rms_radius_Å": 3.3, "without_that_electron_it_is_a": "doublet"}}, "attachment": {"vertical_electron_affinity": {"eV": {"ωB97M-V": 1.38, "PBE0-D3(BJ)": 1.54, "r²SCAN-D4": 1.56, "B2GP-PLYP-D3(BJ)": 1.49, "CCSD(T)": 1.51}, "agreement": "They agree on its sign, and span 0.18 eV (13% of ωB97M-V's).", "of_which_eV": {"spin–orbit": 0.0}}, "adiabatic_electron_affinity": {"eV": {"ωB97M-V": 1.58, "PBE0-D3(BJ)": 1.68, "r²SCAN-D4": 1.7, "B2GP-PLYP-D3(BJ)": 1.68, "CCSD(T)": 1.74}, "agreement": "They agree on its sign, and span 0.16 eV (10% of ωB97M-V's).", "of_which_eV": {"zero-point": 0.02, "spin–orbit": 0.0}}, "anion's_vertical_detachment_energy": {"eV": {"ωB97M-V": 1.86, "PBE0-D3(BJ)": 1.98, "r²SCAN-D4": 1.94, "B2GP-PLYP-D3(BJ)": 1.95, "CCSD(T)": 2.01}, "agreement": "They agree on its sign, and span 0.15 eV (8% of ωB97M-V's).", "of_which_eV": {"spin–orbit": 0.0}}, "the_ion's_relaxation_from_the_neutral's_structure_in_ωB97M-V_eV": -0.19, "the_extra_electron's_orbital_in_the_relaxed_anion_in_ωB97M-V": {"percent_on": {"Y 5s": 46, "Y 4d": 32, "beyond the free atoms' filled and partly filled shells": 19}, "rms_radius_Å": 2.1, "without_that_electron_it_is_a": "singlet"}}, "breaking": {"a_threshold_is": "The least energy that an electron has to bring, for two parts at rest in their lowest forms. An ion can appear later than that, since no barrier or rate of breaking is calculated, and attachment happens only at the molecule's resonances, which aren't calculated either. A negative threshold means that the step gives out energy. To break a bond into neutrals or an ion pair, an electron usually has to excite the molecule first, which can take several eV more than the energy given. Only the breaks that are listed were calculated, and another, such as one within a ligand or the loss of H2 or HX, may need less.", "breaks": [{"parts": [{"species": "Y(NCO)2", "name": "bis(isocyanato)yttrium", "spins": {"Y(NCO)2": "doublet", "Y(NCO)2⁺": "singlet", "Y(NCO)2⁻": "singlet"}, "in_ωB97M-V_eV": {"adiabatic ionisation energy": 6.33, "adiabatic electron affinity": 1.65}}, {"species": "NCO", "name": "the neutral radical of the isocyanato ligand", "spins": {"NCO": "doublet", "NCO⁺": "triplet", "NCO⁻": "singlet"}, "in_ωB97M-V_eV": {"adiabatic ionisation energy": 11.67, "adiabatic electron affinity": 3.48}}], "thresholds": [{"bond dissociation energy at 0 K": "Y(NCO)3 → Y(NCO)2 + NCO", "eV": {"ωB97M-V": 5.32, "PBE0-D3(BJ)": 5.21, "r²SCAN-D4": 5.18, "B2GP-PLYP-D3(BJ)": 5.39, "CCSD(T)": 5.35}, "agreement": "They agree on its sign, and span 0.21 eV (4% of ωB97M-V's).", "of_which_eV": {"zero-point": -0.08, "spin–orbit": 0.0}}, {"dissociative ionisation": "e⁻ + Y(NCO)3 → Y(NCO)2⁺ + NCO + 2 e⁻", "eV": {"ωB97M-V": 11.65, "PBE0-D3(BJ)": 11.56, "r²SCAN-D4": 11.46, "B2GP-PLYP-D3(BJ)": 11.79, "CCSD(T)": 11.76}, "agreement": "They agree on its sign, and span 0.33 eV (3% of ωB97M-V's).", "of_which_eV": {"zero-point": -0.06, "spin–orbit": 0.0}, "dissociation_energy_of_Y(NCO)3⁺_into_these_in_ωB97M-V_eV": 1.5}, {"dissociative ionisation": "e⁻ + Y(NCO)3 → Y(NCO)2 + NCO⁺ + 2 e⁻", "eV": {"ωB97M-V": 16.99, "PBE0-D3(BJ)": 16.93, "r²SCAN-D4": 16.91, "B2GP-PLYP-D3(BJ)": 17.1, "CCSD(T)": 17.03}, "agreement": "They agree on its sign, and span 0.19 eV (1% of ωB97M-V's).", "of_which_eV": {"zero-point": -0.11, "spin–orbit": 0.0}, "dissociation_energy_of_Y(NCO)3⁺_into_these_in_ωB97M-V_eV": 6.84}, {"dissociative attachment": "e⁻ + Y(NCO)3 → Y(NCO)2⁻ + NCO", "eV": {"ωB97M-V": 3.67, "PBE0-D3(BJ)": 3.75, "r²SCAN-D4": 3.88, "B2GP-PLYP-D3(BJ)": 3.77, "CCSD(T)": 3.55}, "agreement": "They agree on its sign, and span 0.33 eV (9% of ωB97M-V's).", "of_which_eV": {"zero-point": -0.1, "spin–orbit": 0.0}, "dissociation_energy_of_Y(NCO)3⁻_into_these_in_ωB97M-V_eV": 5.25}, {"dissociative attachment": "e⁻ + Y(NCO)3 → Y(NCO)2 + NCO⁻", "eV": {"ωB97M-V": 1.84, "PBE0-D3(BJ)": 1.8, "r²SCAN-D4": 1.83, "B2GP-PLYP-D3(BJ)": 1.79, "CCSD(T)": 1.77}, "agreement": "They agree on its sign, and span 0.07 eV (4% of ωB97M-V's).", "of_which_eV": {"zero-point": -0.06, "spin–orbit": 0.0}, "dissociation_energy_of_Y(NCO)3⁻_into_these_in_ωB97M-V_eV": 3.42}, {"ion pair": "e⁻ + Y(NCO)3 → Y(NCO)2⁺ + NCO⁻ + e⁻", "eV": {"ωB97M-V": 8.16, "PBE0-D3(BJ)": 8.15, "r²SCAN-D4": 8.11, "B2GP-PLYP-D3(BJ)": 8.2, "CCSD(T)": 8.18}, "agreement": "They agree on its sign, and span 0.09 eV (1% of ωB97M-V's).", "of_which_eV": {"zero-point": -0.04, "spin–orbit": 0.0}}]}], "notes": ["In ωB97M-V the lowest dissociative ionisation here is e⁻ + Y(NCO)3 → Y(NCO)2⁺ + NCO + 2 e⁻, at 11.65 eV. It's the lowest in the other methods too.", "In ωB97M-V the lowest dissociative attachment here is e⁻ + Y(NCO)3 → Y(NCO)2 + NCO⁻, at 1.84 eV. It's the lowest in the other methods too."]}, "structures": [{"species": "Y(NCO)3", "spin": "singlet", "in_ωB97X-D3(BJ)": {"parts": [{"part": "Y", "count": 1, "Hirshfeld_charge_e": 1.16}, {"part": "NCO", "count": 3, "distances_Å": {"Y–N": 2.147}, "Hirshfeld_charge_e": -0.39}], "angles_degrees": {"N–Y–N": [120]}, "zero_point_energy_eV": 1.06, "atoms_Å": "Y 0.000 0.000 0.000; O 4.208 -0.252 -1.632; C 3.120 -0.189 -1.209; N 1.999 -0.124 -0.773; O -2.122 3.988 0.169; C -1.572 2.957 0.120; N -1.007 1.895 0.070; O -2.078 -3.730 1.485; C -1.542 -2.764 1.103; N -0.989 -1.769 0.709"}}, {"species": "Y(NCO)3⁺", "spin": "doublet", "⟨S²⟩_in_ωB97M-V": 0.76, "starts_relaxed": {"by the learned potential": 28, "by DFT": 3}, "in_ωB97X-D3(BJ)": {"parts": [{"part": "Y", "count": 1, "Hirshfeld_charge_e": 1.3, "Hirshfeld_spin": -0.01}, {"part": "NCO", "count": 2, "distances_Å": {"Y–N": 2.185}, "Hirshfeld_charge_e": -0.02, "Hirshfeld_spin": 0.5}, {"part": "NCO", "count": 1, "distances_Å": {"Y–N": 2.06}, "Hirshfeld_charge_e": -0.26, "Hirshfeld_spin": 0.0}], "angles_degrees": {"N–Y–N": [68, 116]}, "zero_point_energy_eV": 1.047, "atoms_Å": "Y 0.000 0.000 0.000; O 1.565 -2.088 -3.670; C 1.321 -1.465 -2.730; N 1.062 -0.816 -1.727; O -2.944 3.092 -1.140; C -2.161 2.325 -0.775; N -1.335 1.521 -0.386; O -1.226 -3.965 -1.732; C -0.962 -3.023 -1.122; N -0.669 -2.026 -0.476"}}, {"species": "Y(NCO)3⁻", "spin": "doublet", "⟨S²⟩_in_ωB97M-V": 0.75, "starts_relaxed": {"by the learned potential": 28, "by DFT": 2}, "in_ωB97X-D3(BJ)": {"parts": [{"part": "Y", "count": 1, "Hirshfeld_charge_e": 0.52, "Hirshfeld_spin": 0.92}, {"part": "NCO", "count": 3, "distances_Å": {"Y–N": 2.217}, "Hirshfeld_charge_e": -0.51, "Hirshfeld_spin": 0.03}], "angles_degrees": {"N–Y–N": [112, 113]}, "zero_point_energy_eV": 1.038, "atoms_Å": "Y 0.000 0.000 0.000; O 2.979 -0.486 -3.464; C 2.193 -0.356 -2.585; N 1.400 -0.225 -1.704; O -2.507 3.847 -0.164; C -1.861 2.853 -0.142; N -1.212 1.852 -0.122; O -2.535 -3.749 0.789; C -1.890 -2.780 0.560; N -1.242 -1.806 0.327"}}], "run_times": ["ωB97X-D3(BJ) relaxations of a neutral species, with its vibrations, and its single points in four functionals and with spin–orbit coupling, and its ions at that structure, its Hartree–Fock orbitals and its dipole in small fields, in PySCF, 2 runs (7 to 10 atoms): 732 to 1,170 s each on 8 vCPUs (AMD EPYC, Intel Xeon).", "CCSD(T) in a quadruple-zeta basis, in PySCF, 6 runs (10 atoms): 963 to 9,409 s each on 32 vCPUs (AMD EPYC, Intel Xeon).", "search over the ions' shapes, conformers and spins, with the learned potential OrbMol-v2, 3 runs (3 to 10 atoms): 12 to 35 s each on 4 vCPUs (AMD EPYC).", "ωB97X-D3(BJ) relaxations of a cation, with its vibrations, and its single points in four functionals and with spin–orbit coupling, in PySCF, 2 runs (7 to 10 atoms): 437 to 2,612 s each on 8 vCPUs (AMD EPYC).", "ωB97X-D3(BJ) relaxations of an anion, with its vibrations, and its single points in four functionals and with spin–orbit coupling, in PySCF, 2 runs (7 to 10 atoms): 667 to 1,929 s each on 8 vCPUs (AMD EPYC).", "CCSD(T) in a quadruple-zeta basis, in PySCF, 6 runs (7 atoms): 205 to 1,803 s each on 16 vCPUs (AMD EPYC, Intel Xeon).", "ωB97X-D3(BJ) relaxations of a neutral species, with its vibrations, and its single points in four functionals and with spin–orbit coupling, and its ions at that structure, its Hartree–Fock orbitals and its dipole in small fields, in PySCF (3 atoms): 92 s on 4 vCPUs (AMD EPYC).", "CCSD(T) in a quadruple-zeta basis, in PySCF, 3 runs (3 atoms): 34 to 46 s each on 4 vCPUs (AMD EPYC).", "ωB97X-D3(BJ) relaxations of a cation, with its vibrations, and its single points in four functionals and with spin–orbit coupling, in PySCF (3 atoms): 102 s on 4 vCPUs (AMD EPYC).", "ωB97X-D3(BJ) relaxations of an anion, with its vibrations, and its single points in four functionals and with spin–orbit coupling, in PySCF (3 atoms): 67 s on 4 vCPUs (AMD EPYC)."]}